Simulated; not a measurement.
{"formula": "Y3Ga5O12", "space_group": "Ia-3d", "property": "relaxed structure and ground state", "method": {"name": "r²SCAN", "program": "ABINIT 10.8.3", "in_general": "The crystal is relaxed with density functional theory in ABINIT, a plane-wave PAW code, using r²SCAN, a meta-GGA functional, with spin. DFT starts from a learned potential's guess (PET-MAD or PET-OMat) where that lies near the starting structure, and from the starting structure too where the guess goes far. A few collinear magnetic orders are tried wherever a moment survives, and the relaxation keeps the starting symmetry unless such an order lowers it. All this is at 0 K, for perfectly ordered crystals, without zero-point energy, spin–orbit coupling, a Hubbard U or long-range dispersion forces. ABINIT's PAW files are the JTH set, which was made with PBE.", "caveats": ["With this program's PAW files, the formation energies of some oxides, nitrides and fluorides lay 0.04 to 0.07 eV per atom from another program's in tests."]}, "structure": {"cell": {"a": 12.285}, "sites": [["Y", "24c", 0.125, 0, 0.25], ["Ga", "16a", 0, 0, 0], ["Ga", "24d", 0.375, 0, 0.25], ["O", "96h", 0.0275, 0.0554, 0.65]], "relaxed_in": "r²SCAN", "starting_structure": "a measured one from the Crystallography Open Database", "before_relaxation": {"space_group": "Ia-3d", "cell": {"a": 12.273}, "sites": [["Y", "24c", 0.125, 0, 0.25], ["Ga", "16a", 0, 0, 0], ["Ga", "24d", 0.375, 0, 0.25], ["O", "96h", 0.0274, 0.0546, 0.6493]]}}, "values": {"volume_Å3_per_atom": 11.59, "density_g_per_cm3": 5.79, "formation_energy_eV_per_atom": -2.811, "band_gap_eV": 4.26, "least_direct_gap_eV": 4.26, "magnetic_order": "none"}, "measured": ["Measured at an unlisted temperature: a = 12.273 Å (Nakatsuka et al., Acta Crystallographica B, 1995; COD 2101373). The relaxed volume is 0.3% larger. In the measured cell, the relaxed fractional coordinates put every atom within 0.02 Å of its measured place."], "notes_on_the_results": {"notes": ["Relaxed Y₃Ga₅O₁₂: space group Ia-3d, 80 atoms in the primitive cell, 11.59 Å³ per atom, 5.79 g/cm³", "Neighbours: Y has 8 O (4 at 2.34 and 4 at 2.43 Å). Ga1 has 6 O at 1.99 Å [GaO₆ octahedron, angles 84 to 96°]. Ga2 has 4 O at 1.85 Å [GaO₄ tetrahedron, angles 99 to 115°]. O has 2 Ga at 1.85 and 1.99 Å (127° apart) and 2 Y at 2.34 and 2.43 Å. The shortest Y–Ga distance is 3.07 Å, Ga–Ga 3.43 Å and Y–Y 3.76 Å.", "Formation energy: −2.811 eV per atom, from hcp Y (space group P6_3/mmc, ferromagnetic in r²SCAN, unlike the real metal; the moments lower it by about 40 meV per atom), α-Ga (space group Cmce) and O₂ molecules.", "Magnetism: no moments survive from a start with parallel spins.", "Band gap (r²SCAN): 4.26 eV, direct, at Γ."]}, "run_times": {"this_calculation": ["The learned potential PET-MAD, first guess at the structure, which DFT may not use (80 atoms): 13 s on 4 vCPUs (AMD EPYC).", "ABINIT, r²SCAN single point, 2 runs (80 atoms): 15 min (3×3×3 k-mesh) and 32 min (2×2×2 k-mesh, spin-polarised, light settings) on 16 vCPUs.", "The learned potential PET-OMat, finite-difference Hessian to precondition DFT's relaxation (80 atoms): 11 s on 4 vCPUs (Intel Xeon).", "ABINIT, r²SCAN relaxation (80 atoms, 2×2×2 k-mesh, 2 steps): 33 min on 16 vCPUs (Intel Xeon).", "ABINIT, r²SCAN single point with band energies (80 atoms, 3×3×3 k-mesh, bands at 10 k-points): 25 min on 16 vCPUs (Intel Xeon).", "Together these used 28 vCPU-hours."]}}